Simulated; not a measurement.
{"property": "capture of carriers at a defect's level", "host": "orthorhombic Si₂N₂O", "formula": "Si2N2O", "space_group": "Cmc2_1", "defect": "Mn on a site of Si", "symbol": "Mn_Si", "level": "(+1/0)", "series": ["Capture at the levels of Mn_Si in orthorhombic Si₂N₂O", "Capture at the (+1/0) level of Mn_Si in orthorhombic Si₂N₂O, alone and with a neighbouring defect", "Capture at the (+1/0) level of defects on a site of Si in orthorhombic Si₂N₂O", "Capture at the (+1/0) level of Mn on a cation's site, in several hosts"], "method": "Every value is calculated by DFT, and not measured, in our plane-wave PAW DFT code. Each is under its method's name: the screened hybrid HSE06; DD-r²SCAN, which is r²SCAN with a share of 1/ε∞ = 0.311 of unscreened exact exchange; the middle-range hybrid HISS; or plain r²SCAN, whose gap is too narrow. The cell has 160 sites, on r²SCAN's lattice, with one mean-value k-point and smooth cutoffs centred on 510 eV (HSE06 and HISS) and 540 eV (DD-r²SCAN and r²SCAN). Each charge's start came from a search of many sites, shapes and spins in r²SCAN and HSE06. HSE06 relaxed those starts. To find two states that a downhill path joins, one charge's structure is then given the other charge and relaxed. Each method relaxed both states at those spins, and followed each along the line through the minima, with closed shells kept unpolarised. Lower electronic states were searched for at both minima's structures, and not at the other points. The points take a looser SCF tolerance than the default, which moved a test's energy by under 0.2 meV. Where the carrier leaves its orbital on the defect, the difference of the two curves is extended as a straight line. Levels have Kumagai and Oba's correction (Phys. Rev. B 89, 195205), and count from that method's own band edges. The ions beyond the cell are added, as a second vibration that a point charge displaces, to the relaxation energies, Huang–Rhys factors, light, barriers and cross-sections. Cross-sections follow Alkauskas, Yan and Van de Walle (Phys. Rev. B 90, 075202), on each method's anharmonic curves. All take HSE06's electron–phonon coupling with the bands within 26 meV of the edge, uncorrected for the cell's charge, and a point charge's Sommerfeld factor at HSE06's harmonic mean mass. That analysis is by our own code. There is no spin–orbit coupling, dispersion term, vibrational entropy or narrowing of the gap by vibrations.", "lab_check": {"result": "This kind missed most of the marks that were set before it was compared with measurements. Only its levels passed. The figures are HSE06's, mostly for Si, Ge and GaN, and no gate oxide or silicon nitride was checked.", "levels": "Passed in HSE06 and DD-r²SCAN, and missed in the other two. 55 of 57 were found, and missed by 0.13 eV on average (10% of the gap), and by up to 0.67. DD-r²SCAN's missed by 0.13, HISS's by 0.18 and r²SCAN's by 0.28. Differences within a host missed by 0.14 eV, which is 90% of their mean size, though those over 0.2 eV had the right sign in 93% of pairs. The only three in oxides (Ga₂O₃ and ZnO) were all about 0.4 eV too shallow (34 to 71% of their depth). HSE06's gaps of GaN and AlN are 8% too narrow, and the other hybrids' 5 to 16% too wide. Oxides' gaps may be further off.", "relaxation_energies": "Missed. 20 were too large by 0.17 eV on average (53% of the measured mean), as an offset and not a factor, and the other hybrids' were larger still. In GaN about 0.07 eV of that comes from how the measured ones are defined. Changes within a host were good to 28%, and those over 0.1 eV had the right sign in 96% of pairs. Ten phonon energies were 37% too low, largely as they leave out the ions beyond the cell.", "light": "Missed. All 16 energies were too low, by 0.45 eV on average (17%; DD-r²SCAN's missed by 12% and HISS's by 11%) and by up to 1.3 in ZnO, though changes over 0.2 eV within a host all had the right sign. Ten widths in GaN were within 11% on average, but their order was unreliable.", "cross_sections": "Missed badly. 30 of 44 got a value. The 16 that release under three times their relaxation energy were off by a median factor of 10, and by up to 10⁵. The other 14 were off by a median factor of about 6,000, and by up to 10¹⁰ or more, nearly all too low, as were all 7 at attractive centres.", "barriers": "Missed. The cross-sections' own had a value for only 11, which missed by 0.02 eV on average, or as much as their size. Of the 16 classical barriers on the curves, 8 were under 0.1 eV, and the rest were 0.12 to 2.3 eV. So a high barrier or a small cross-section here doesn't show that the real capture is slow."}, "known_error": "A random sample, of 69 levels of 25 defects, was repeated in HSE06 in a cell about twice as large, at one k-point. In gaps over 2 eV the levels moved by 0.3% of the gap on average, the relaxation energies by 1.5% of their mean and the barriers by 5% of theirs. In narrower gaps those were 1.3%, 7% and 27%, the last mostly in a few cases. Cross-sections typically moved under twofold, but at worst by over 10⁵ (in Ge). By the later, fuller set of those repeats, about one in nine distances between the minima, and one in seven Huang–Rhys factors, moved by 10% or more. Searching 26 crossings in all coordinates changed their barriers by about 20% of their mean, and lowered 5 by over 0.1 eV. In a small cell, VASP's HSE06 repeated 172 sums of the two relaxation energies to 0.3% of their mean in the wider gaps, and to 0.5% in the narrower. In one more it ended in another electronic state, and was 55% higher. A barrier that rests on an extended curve is rough. Searching 47 defects again, with three times the random moves, found a state that was over 0.1 eV lower at 5 of their 154 stable charges (3%), all in oxides.", "definitions": "Q is the mass-weighted distance along the straight line from the higher charge's minimum (x = 0) to the lower's (x = 1). A charge's relaxation energy is its energy at the other's structure above its own minimum. Its phonon energy is from the cell's curvature along Q about that minimum, and its Huang–Rhys factor counts the phonons in its relaxation. A barrier on the curves is the least classical energy at which the two states meet, with the carrier at its band's edge. Tunnelling or a crossing off the line can make a real activation energy far lower, and a repulsive centre's field adds to it. Marcus's is (released − λ)²/4λ, for the mean relaxation energy λ, where the two are within twofold. A capture is inverted if it releases more than the final charge's relaxation energy. Light's energies are vertical ones, between the level and that band's edge. They're given where they lie in the gap and both charges keep the carrier on the defect, and don't show that it glows. A width is at half height, for a Gaussian. It takes one vibration along the line for all those in the cell, and so is narrower than they would give wherever soft and stiff ones both take part. A cross-section is for direct capture by many phonons alone, into one final structure, and is the coefficient over √(3kT/m), with the density-of-states mass. It leaves out capture through excited or hydrogen-like states, other vibrations, Auger capture and light, so a real one can be far larger. The carrier is taken to be in its band, though many oxides trap holes by themselves. A host's atom between the sites, with an empty site beside it, has sometimes just swung aside by about 1 Å, with its bonds whole. A small v is a vacancy.", "band_gap_eV": {"HSE06": 6.6, "DD-r²SCAN": 8.05, "HISS": 7.43, "r²SCAN": 5.63}, "level_above_valence_band_eV": {"HSE06": 1.02, "DD-r²SCAN": 1.32, "HISS": 1.08, "r²SCAN": 0.89}, "distance_between_the_minima_u½Å": {"HSE06": 1.74, "DD-r²SCAN": 1.69, "HISS": 1.71, "r²SCAN": 1.7}, "longest_move_of_an_atom_Å": {"HSE06": 0.28, "DD-r²SCAN": 0.26, "HISS": 0.27, "r²SCAN": 0.27}, "part_of_each_relaxation_energy_from_ions_beyond_the_cell_eV": 0.24, "states": [{"charge": 1, "net_spin_μB": 2, "structure_in_HSE06": "One Mn lies on a 4-fold site of Si, with 1 O at 1.68 Å and 3 N at 1.75 to 1.76 Å.", "relaxation_energy_eV": {"HSE06": 0.95, "DD-r²SCAN": 0.95, "HISS": 1.02, "r²SCAN": 0.85}, "phonon_energy_meV": {"HSE06": 46, "DD-r²SCAN": 48, "HISS": 49, "r²SCAN": 43}, "Huang_Rhys_factor": {"HSE06": 17.0, "DD-r²SCAN": 17.0, "HISS": 18.0, "r²SCAN": 16.0}}, {"charge": 0, "net_spin_μB": 3, "structure_in_HSE06": "One Mn lies on a 4-fold site of Si, with 1 O at 1.77 Å and 3 N at 1.81 to 1.84 Å.", "relaxation_energy_eV": {"HSE06": 1.02, "DD-r²SCAN": 1.06, "HISS": 1.1, "r²SCAN": 0.91}, "phonon_energy_meV": {"HSE06": 47, "DD-r²SCAN": 49, "HISS": 50, "r²SCAN": 45}, "Huang_Rhys_factor": {"HSE06": 18.0, "DD-r²SCAN": 19.0, "HISS": 19.0, "r²SCAN": 17.0}}], "electron_capture": {"reaction": "Mn_Si(+1) + e⁻ → Mn_Si(0)", "centre": "attractive", "energy_released_eV": {"HSE06": 5.58, "DD-r²SCAN": 6.72, "HISS": 6.35, "r²SCAN": 4.74}, "barrier_rests_on_an_extended_curve_in": "HSE06, DD-r²SCAN, HISS and r²SCAN", "barrier_on_the_curves_eV": {"HSE06": "over 2.5", "DD-r²SCAN": "over 2.5", "HISS": "over 2.5", "r²SCAN": "over 2.5"}, "Marcus's_barrier_eV": {"HSE06": "over 2.5", "DD-r²SCAN": "over 2.5", "HISS": "over 2.5", "r²SCAN": "over 2.5"}, "emitted_light_eV": {"HSE06": 4.55, "DD-r²SCAN": 5.66, "HISS": 5.25, "r²SCAN": 3.83}, "its_width_at_0_K_eV": {"HSE06": 0.6, "DD-r²SCAN": 0.62, "HISS": 0.63, "r²SCAN": 0.57}, "absorbed_light_that_frees_the_carrier_eV": {"HSE06": 6.53, "DD-r²SCAN": 7.68, "HISS": 7.37, "r²SCAN": 5.59}, "doubts_on_the_cross_section": "In HSE06 the capture releases over three times its relaxation energy, where one vibration gives far too little, and other routes usually take over. An attractive centre often captures much faster through its hydrogen-like states.", "direct_multiphonon_cross_section_at_300_K_cm²": {"HSE06": "under 1e-24", "DD-r²SCAN": "under 1e-24", "HISS": "under 1e-24", "r²SCAN": "under 1e-24"}, "in_HSE06": {"coupling_eV_per_u½Å": 0.03, "coupling_taken_at": "Mn_Si(0)", "Sommerfeld_factor_at_300_K": 18.0}}, "hole_capture": {"reaction": "Mn_Si(0) + h⁺ → Mn_Si(+1)", "centre": "neutral", "energy_released_eV": {"HSE06": 1.02, "DD-r²SCAN": 1.32, "HISS": 1.08, "r²SCAN": 0.89}, "barrier_rests_on_an_extended_curve_in": "r²SCAN", "barrier_on_the_curves_eV": {"HSE06": 0.0, "DD-r²SCAN": 0.05, "HISS": 0.0, "r²SCAN": 0.0}, "Marcus's_barrier_eV": {"HSE06": 0.0, "DD-r²SCAN": 0.02, "HISS": 0.0, "r²SCAN": 0.0}, "emitted_light_eV": {"HSE06": 0.07, "DD-r²SCAN": 0.37, "HISS": 0.06}, "absorbed_light_that_frees_the_carrier_eV": {"HSE06": 2.04, "DD-r²SCAN": 2.39, "HISS": 2.18, "r²SCAN": 1.8}, "direct_multiphonon_cross_section_at_300_K_cm²": {"HSE06": 1.4e-15, "DD-r²SCAN": 5.5e-16, "HISS": 1.3e-15, "r²SCAN": 1.4e-15}, "its_range_among_the_hybrids_in_decades": 0.4, "in_HSE06": {"coupling_eV_per_u½Å": 0.011, "coupling_taken_at": "Mn_Si(+1)", "Sommerfeld_factor_at_300_K": 1.0, "coefficient_at_300_K_cm³_per_s": 1e-08, "cross_section_cm²": {"150 K": 2e-15, "450 K": 1e-15}, "its_activation_energy_near_300_K_eV": -0.02}}, "agreement_between_methods": {"the_level_lies": {"in the gap's lower half": "HSE06, DD-r²SCAN, HISS and r²SCAN"}, "the_lower_barrier_on_the_curves_is": {"the hole's": "HSE06, DD-r²SCAN, HISS and r²SCAN"}, "the_electron's_capture_is": {"inverted": "HSE06, DD-r²SCAN, HISS and r²SCAN"}, "the_hole's_capture_is": {"inverted": "HSE06, DD-r²SCAN, HISS and r²SCAN"}, "range_of_λ_among_the_hybrids_as_percent_of_its_mean": 7}, "atoms_in_HSE06": {"orbital_that_takes_the_carrier": "By Löwdin's projections at x = 0.5 and one k-point, which can make like atoms differ, it has 46% on Mn1 (mostly d), 16% on N2 (mostly p), 16% on O1 (mostly p) and 10% on N1 (mostly p), and 1% on the half of the atoms that is furthest from the defect.", "bonds_and_near_distances_that_change_most_Å_from_+1_to_0": ["O1–Mn1 1.681 → 1.770", "N2–Mn1 1.756 → 1.838", "N1–Mn1 1.750 → 1.823", "N2–Si2 1.760 → 1.703", "Si1–N2 1.763 → 1.709", "N3–Mn1 1.762 → 1.808"], "columns": "atom | place at x = 0, in Å from the defect's middle | move to x = 1, in Å | moments at x = 0 and 1, in μB | Bader charges likewise", "nearest_atoms": ["Mn1 | 0.00 0.00 0.00 | 0.08 -0.01 -0.03 | 1.83 2.73 | 1.86 1.82", "O1 | 1.62 0.36 0.26 | 0.09 0.05 0.26 | 0.03 0.09 | -1.27 -1.43", "N1 | -1.01 1.21 0.76 | 0.01 0.02 0.01 | 0.00 0.02 | -1.84 -2.00", "N2 | -0.45 -0.21 -1.68 | -0.05 -0.02 -0.07 | 0.05 0.06 | -1.84 -2.07", "N3 | -0.42 -1.54 0.74 | 0.03 -0.04 0.00 | 0.02 -0.01 | -1.84 -1.96", "Si1 | -0.01 -1.74 -2.45 | -0.04 0.02 -0.02 | 0.01 0.01 | 3.24 3.24", "Si2 | -1.36 1.08 -2.45 | 0.00 -0.03 -0.01 | 0.01 0.02 | 3.23 3.24", "N4 | 4.09 1.21 0.75 | 0.11 -0.01 -0.01 | -0.01 0.00 | -2.38 -2.39"]}, "curves_in_HSE06": {"columns": "x | Q in u½Å | the cell's energy in eV above its own minimum, of Mn_Si(+1) | of Mn_Si(0). Brackets mark a point that the curve leaves out, as one charge's electrons are changing their state there or before it, and a dash one that wasn't obtained.", "points": ["-1.81 | -3.15 | 2.610 | –", "-1.34 | -2.33 | 1.406 | –", "-0.88 | -1.54 | 0.604 | –", "-0.43 | -0.75 | 0.144 | (1.478)", "0.00 | 0.00 | 0.000 | 0.783", "0.25 | 0.43 | 0.047 | 0.447", "0.50 | 0.87 | 0.184 | 0.200", "0.75 | 1.30 | 0.408 | 0.050", "1.00 | 1.74 | 0.710 | 0.000", "1.42 | 2.46 | 1.346 | 0.139", "1.87 | 3.25 | (1.860) | 0.595", "2.34 | 4.07 | – | 1.389", "2.85 | 4.95 | – | 2.580"]}, "host_crystal": {"primitive_cell_Å": ["0.0000 0.0000 4.8559", "4.4423 2.7505 0.0000", "-4.4423 2.7505 0.0000"], "supercell_matrix": [[-2, 2, 1], [-2, -2, -1], [0, -2, 1]], "nearest_image_Å": 13.5, "means_over_directions_in_r²SCAN": {"optical_permittivity": 3.21, "static_permittivity": 5.98, "mean_longitudinal_optical_phonon_meV": 130}, "masses_of_one_band_and_valley_in_HSE06": {"electron": {"density_of_states": 0.46, "harmonic_mean": 0.46}, "hole": {"density_of_states": 2.3, "harmonic_mean": 2.3}}}, "run_times": ["HSE06 relaxation and search for lower electronic states in our DFT code, 3 runs (160 atoms): 26 to 33 s each on one H100.", "HSE06 in our DFT code: both charges' relaxations, the points of both curves, and the searches for lower electronic states (160 atoms): 205 s on one H100.", "HSE06 relaxation of the perfect supercell, and band edges in the primitive cell, in our DFT code (160 atoms): 15 s on one H200.", "HSE06 electron–phonon couplings with the band edges in our DFT code (160 atoms): 151 s on one H100.", "DD-r²SCAN in our DFT code: both charges' relaxations, the points of both curves, and the searches for lower electronic states (160 atoms): 314 s on one H100.", "DD-r²SCAN relaxation of the perfect supercell, and band edges in the primitive cell, in our DFT code (160 atoms): 26 s on one H200.", "HISS in our DFT code: both charges' relaxations, the points of both curves, and the searches for lower electronic states (160 atoms): 353 s on one H100.", "HISS relaxation of the perfect supercell, and band edges in the primitive cell, in our DFT code (160 atoms): 36 s on one H200.", "r²SCAN in our DFT code: both charges' relaxations, the points of both curves, and the searches for lower electronic states (160 atoms): 844 s on 32 vCPUs (AMD EPYC 9755).", "r²SCAN relaxation of the perfect supercell, and band edges in the primitive cell, in our DFT code (160 atoms): 18 s on 32 vCPUs (AMD EPYC)."]}